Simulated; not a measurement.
{"formula": "Fe2Ti3P6O24Te", "space_group": "P1", "property": "orbital make-up of the electronic states", "method": {"name": "r²SCAN+U (U = 2.5 eV on Fe and 1.4 eV on Ti), with Löwdin's projections of the states", "program": "our DFT code", "known_error": "In our tests on eleven compounds of Cr to Ni, VASP's U, which acts on other orbitals than our DFT code's, gave the d states 1 to 9 points more of the valence edge, in one made the lowest empty state another band's, and moved the d states' centre up by up to 0.4 eV and the anion's p down by up to 0.6 in the five where those were compared, while another choice of orbitals often changes a share by 10 to 60% of itself."}, "notes": ["Our DFT code projects the states on free atoms' orbitals, made orthogonal by Löwdin's method, and our own script averages over energy, so counts and shares are approximate.", "A shell's centre is the mean energy of the middle 80% of its filled states, over all its element's atoms, and its marks are the means around their 10% and 90% points. Its count includes its share of the bonds, so a formally empty shell has one too.", "Energies are from the valence-band top, and states are counted down to −12 eV, or −17 for Te 5s. A shell may have gaps between its marks, so its centre is a mean and needn't be a level. Weight in a distant band can pull a mark far out, and the centre too.", "The U lowers the filled states of the shell that it acts on and raises the empty ones, so these figures depend on its size.", "The shares of the highest filled and the lowest empty state are means over any states that are degenerate with them. Those within 0.3 eV can differ, since a flatter band nearby can outweigh that state.", "The rest of the states lies in shells that aren't named, such as most elements' outer s, or in no orbital, as between the atoms. Most metals' empty p shells aren't projected on, so their neighbours' counts and shares take in part of that weight.", "These states are calculated without spin–orbit coupling, which would split Te 5p.", "The remaining notes are on the crystal's structure and ground state.", "In our tests on oxides, the gap in r²SCAN with a U missed measured ones by 0.5 eV on average, and was about as often too wide as too narrow.", "r²SCAN+U can choose the wrong magnetic order, or give one to a crystal that really has none.", "With a U, an order of the d orbitals can distort a crystal far more than it really does."], "caution": "Some of these results are doubtful; see the notes after them.", "values": {"filled_shells": {"Fe 3d": {"electrons_per_atom": 6.1, "centre_eV": -4.75, "lower_mark_eV": -7.3, "upper_mark_eV": -1.8}, "Ti 3d": {"electrons_per_atom": 2.0, "centre_eV": -4.63, "lower_mark_eV": -9.1, "upper_mark_eV": -0.1}, "P 3p": {"electrons_per_atom": 1.0, "centre_eV": -7.68, "lower_mark_eV": -9.0, "upper_mark_eV": -5.0}, "O 2p": {"electrons_per_atom": 5.0, "centre_eV": -5.48, "lower_mark_eV": -9.1, "upper_mark_eV": -3.1}, "Te 5s": {"electrons_per_atom": 1.7, "centre_eV": -10.75, "lower_mark_eV": -14.2, "upper_mark_eV": -2.1}, "Te 5p": {"electrons_per_atom": 1.7, "centre_eV": -8.21, "lower_mark_eV": -11.1, "upper_mark_eV": -4.6}}, "shares_within_0.3_eV_of_the_valence_band_top_percent": {"Ti 3d": 80, "O 2p": 11, "Fe 3d": 4, "P 3p": 1, "the rest": 4}, "shares_within_0.3_eV_of_the_conduction_band_bottom_percent": {"Ti 3d": 81, "O 2p": 12, "P 3p": 2, "Fe 3d": 1, "Te 5p": 1, "the rest": 4}, "shares_of_the_highest_filled_state_percent": {"Ti 3d": 79, "O 2p": 14, "Fe 3d": 2, "P 3p": 1, "the rest": 3}, "shares_of_the_lowest_empty_state_percent": {"Ti 3d": 81, "O 2p": 11, "Fe 3d": 1, "P 3p": 1, "the rest": 5}, "other_spins_edge_below_the_valence_band_top_eV": 1.97, "other_spins_edge_above_the_conduction_band_bottom_eV": 0.16, "top_and_bottom_have_opposite_spins": false}, "structure": {"cell": {"a": 8.452, "b": 8.508, "c": 8.532, "alpha": 61.63, "beta": 61.89, "gamma": 61.89}, "sites": [["Fe", "1a", 0, 0, 0], ["Fe", "1a", 0.4969, 0.504, 0.4969], ["Ti", "1a", 0.1396, 0.1406, 0.1373], ["Ti", "1a", 0.3479, 0.3474, 0.352], ["Ti", "1a", 0.6446, 0.6477, 0.6439], ["P", "1a", 0.0628, 0.447, 0.7421], ["P", "1a", 0.2418, 0.9478, 0.5429], ["P", "1a", 0.4429, 0.7433, 0.0639], ["P", "1a", 0.5413, 0.2457, 0.9499], ["P", "1a", 0.7423, 0.0595, 0.4414], ["P", "1a", 0.944, 0.5374, 0.249], ["O", "1a", 0.0564, 0.2587, 0.9021], ["O", "1a", 0.0647, 0.589, 0.8041], ["O", "1a", 0.0762, 0.9395, 0.7392], ["O", "1a", 0.1083, 0.4882, 0.3125], ["O", "1a", 0.1797, 0.9816, 0.3877], ["O", "1a", 0.2512, 0.9019, 0.0561], ["O", "1a", 0.257, 0.414, 0.5858], ["O", "1a", 0.2996, 0.113, 0.5018], ["O", "1a", 0.389, 0.1823, 0.9754], ["O", "1a", 0.3995, 0.7586, 0.5717], ["O", "1a", 0.4051, 0.5824, 0.2523], ["O", "1a", 0.4888, 0.3024, 0.1189], ["O", "1a", 0.5258, 0.6789, 0.8962], ["O", "1a", 0.5696, 0.4063, 0.7636], ["O", "1a", 0.5763, 0.8057, 0.0788], ["O", "1a", 0.5832, 0.2515, 0.4123], ["O", "1a", 0.6732, 0.8975, 0.5033], ["O", "1a", 0.7383, 0.0819, 0.9451], ["O", "1a", 0.7527, 0.5642, 0.4057], ["O", "1a", 0.8055, 0.0513, 0.5868], ["O", "1a", 0.9001, 0.5208, 0.6709], ["O", "1a", 0.9012, 0.0623, 0.2516], ["O", "1a", 0.9415, 0.7334, 0.0847], ["O", "1a", 0.9756, 0.3871, 0.1818], ["Te", "1a", 0.8466, 0.8423, 0.8527]], "relaxed_in": "r²SCAN+U (U = 2.5 eV on Fe and 1.4 eV on Ti)", "starting_structure": "a calculated one from the Materials Project"}, "ground_state": {"method": "r²SCAN+U", "program": "our DFT code", "energy_above_hull_meV_per_atom": 89, "magnetic_order": "ferrimagnetic", "kind_of_order_is_decided_in_this_method": false}, "notes_on_the_results": {"notes": ["What a shell has below the lowest energy that is counted, as in the 2s bands of N, O and F, is left out, so its count can be short. That limit may run through a band here, so the marks and centres of Te 5p may depend on it.", "The remaining notes are on the crystal's structure and ground state.", "The crystal's relaxation moved far from the starting structure.", "The crystal's relaxation began in space group R3 with 36 atoms in the primitive cell, and didn't keep that symmetry.", "The magnetic order is undecided, since the lowest states are too close to rank with confidence.", "The electrons with a U may settle in several states, and this is the lowest that a search found in this cell."]}, "run_times": {"this_property": ["Our DFT code, r²SCAN+U single point with density of states (36 atoms, 4×4×4 k-mesh, 8×8×8 k-mesh for the density of states, spin-polarised): 15 min on 16 vCPUs (AMD EPYC)."]}}